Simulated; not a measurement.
{"formula": "CuAuO2", "space_group": "I4_122", "property": "Mössbauer parameters", "of": {"nucleus": "197Au"}, "method": {"name": "r²SCAN", "program": "dft", "known_error": "Those of linear gold(I) were 11 to 38% too small, and those of square-planar gold(III) up to 1.9 mm/s off, most of all where the measured one is near zero. These runs use the DFT code's usual PAW data, as the ground state did."}, "notes": ["The hyperfine field rests on the calculated magnetic order, leaves out its orbital and dipolar parts, which can be as large, and isn't given as a value. It has hardly been tested at this nucleus, and may be several times off.", "Spin–orbit coupling is left out, which can move the gradients at and beside Au. In our tests it moved some heavy elements' by next to nothing, and Bi's in Bi₂Se₃ by over half.", "The gradients are those of the magnetic state, whose order, uneven filling of the orbitals or slight distortion can give a site a gradient or an asymmetry that the structure's symmetry forbids.", "The remaining notes are on the crystal's structure and ground state.", "r²SCAN binds monovalent Cu in oxides too weakly against divalent Cu and the metal, by about 0.1 eV for each Cu atom in our test against measurement. So it makes Cu₂O unstable against CuO and Cu, though the real one is stable.", "Without a U, r²SCAN can turn an insulating oxide or halide with moments into a metal.", "r²SCAN can give a metal moments that are too large, or that the real one lacks, and can choose the wrong order."], "caution": "The crystal's structure or ground state is in some doubt; see the notes after the results.", "values": {"sites": {"Au": {"isomer_shift_mm_per_s": null, "quadrupole_splitting_mm_per_s": 2.78, "Vzz_1e21_V_per_m2": 25.6, "asymmetry": 0.4, "Vzz_axis": "at right angles to c", "contact_hyperfine_field_T": null}}}, "structure": {"cell": {"a": 4.386, "c": 10.628}, "sites": [["Cu", "4a", 0, 0, 0], ["Au", "4b", 0, 0, 0.5], ["O", "8f", 0.2273, 0.25, 0.125]], "relaxed_in": "r²SCAN", "starting_structure": "a calculated one from the Alexandria database"}, "ground_state": {"method": "r²SCAN", "program": "dft", "energy_above_hull_meV_per_atom": 152, "magnetic_order": "ferrimagnetic", "kind_of_order_is_decided_in_this_method": false}, "notes_on_the_results": {"notes": ["The parameters are for atoms at rest. Velocities are for the γ ray of 77.3 keV. The splitting has the sign of eQVzz, for the ground level's tabulated quadrupole moment Q of +547 mb (Stone, IAEA, INDC(NDS)-0833, 2021).", "At Au the isomer shift comes out as −0.34 mm/s.", "At Au the calculation gives a contact hyperfine field of +54.9 T, counted as positive along the crystal's net spin moment.", "By Löwdin's projections in the DFT code, Au's d orbitals hold 9.23 electrons, and dxy + dx²−y² − (dxz + dyz)/2 − dz² is −0.44, with z along the axis of Vzz. These counts move charge from anions to cations, so they compare only between sites with like neighbours, and to about 0.03 electron. A positive imbalance makes Vzz more positive, but uneven p orbitals, which aren't counted, often outweigh it.", "The isomer shift is against a source in Pt, from the density at the nucleus by a straight line that is fitted to the measured shifts of 12 sites. It misses those by nearly a fifth of their range, so the shift isn't given as a value.", "The remaining notes are on the crystal's structure and ground state.", "The crystal lies 152 meV per atom above another structure of this formula, one built by analogy with a form of AgCuO₂, in space group P6_3/mmc."]}, "run_times": {"this_property": ["r²SCAN single point with electric field gradients (8 atoms, 4,000 k-points, spin-polarised): 1.8 min on 16 vCPUs (Intel Xeon).", "r²SCAN single point with electric field gradients on a coarser k-mesh as a check (8 atoms, 1,944 k-points, spin-polarised): 2.5 min on 4 vCPUs (Intel Xeon).", "r²SCAN single point (8 atoms, 1,024 k-points, spin-polarised): 1.7 min on 4 vCPUs (Intel Xeon).", "Together these used 45 vCPU-minutes."]}}